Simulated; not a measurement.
{"material": "amorphous SiO₂/largely crystalline HfO₂ with an oxide layer of Eu, at 3.6×10¹⁴ cations/cm²", "family": "thinner and thicker dipole layers between amorphous silica and largely crystalline hafnia", "design": {"dopant": "Eu", "codopant": null, "share": 50, "cations": 4}, "added_cations_1e14_per_cm2": {"Eu": 3.63}, "method": "Learned potentials made this structure. NEP89 quenched the two films, and PET-MAD relaxed them, and then, with every mass set to 25 u, melted the middle of the stack at 5000 K, held it at 3200 K for 4.5 ps, cooled it to 1400 K in 9 ps and then to 100 K, and relaxed it. r²SCAN in VASP at 420 eV (PAW, Γ point, dipole correction) then relaxed it for up to 12 steps, towards 0.12 eV/Å. Atoms tagged 0 stayed where the potentials put them, and those tagged 2 moved as one body. A threshold shift is the vacuum step of a blank, which is the same stack with a layer of HfO₂, less this stack's. The learned potential is poor for open 4f shells, so it melted Y in place of Eu, and only the DFT relaxation tells the two apart. There Eu is trivalent, with its 4f electrons held in the core, so their levels are left out of the gap. Our DFT code has no PAW file of Eu, Gd or Yb with 4f in the core, so VASP calculated these cells. The undoped ones are our DFT code's. The blank's layer has as many cations as this one. What HSE06 adds to the blank is taken from a blank with eight. No cell was tested for whether bonds still join the silica to the hafnia.", "check_against_measurements": "At this dose the method failed its check. With La, Al and Y, mean shifts from the blank were 0.165 V off, where predicting no shift gives 0.166, though the three came out in the measured order. From the stack with no layer, which wasn't the check's zero, they were 0.05 V off. The measured values were interpolated or scaled from other doses, and the other elements and quantities are unchecked at this one. No measured shift was compared for Eu.", "limits": "There is no silicon channel, gate metal or fixed charge, and the layer was put at the interface by hand. The potentials have no explicit long-range electrostatics. PET-MAD's energies favour large dipoles more than r²SCAN's do, so it probably exaggerates differences between layers. The slab's free faces can set its gap. The melt's height is fixed by an assumed volume for each oxide, which the added thickness mostly repeats.", "note": "This is one small glass. Its step scatters from glass to glass by 0.6 to 1.2 V, depending on the layer, so only the mean of many is a prediction. A state's shares are of its weight inside VASP's PAW spheres, and another division would give other shares.", "zero_of_the_shifts": "The blank only adds HfO₂ to HfO₂, which should shift nothing, yet its vacuum step lies 0.21 ± 0.05 V from that of the stack with no layer, for an unknown cause. So the zero of these shifts is unsure by about that much, and those from the blank were mostly more negative than the measured ones.", "threshold_shift_of_all_cells_V": {"mean": -0.26, "standard_error": 0.078, "cells": 127, "mean_from_the_stack_with_no_layer": -0.049}, "r2SCAN": {"vacuum_step_hafnia_less_silica_eV": -1.098, "slab_gap_eV": 4.307, "highest_filled_state_shares": {"Si": 0.0, "O": 0.94, "Hf": 0.06, "Eu": 0.0}, "lowest_empty_state_shares": {"Si": 0.0, "O": 0.14, "Hf": 0.82, "Eu": 0.04}, "threshold_shift_V": -0.054, "largest_force_left_eV_per_angstrom": 0.064, "dopants": {"Eu": {"effective_coordination_number": 5.45, "oxygen_bond_angstrom": 2.324, "share_of_its_oxygens_on_Si": 0.38, "share_of_its_oxygens_on_Hf": 0.86}}, "Si_O_Si_bridges": 40, "oxygens_on_one_Si": 16, "O_O_bonds": 0}, "structure_from_the_learned_potentials": {"cell_angstrom": [10.5, 10.5, 28.0], "elements": "Si O O O O Si O Si O O O O O O O O Si O O O O Si Si O Si Si Si Si O O O O O O O O O Si O O O Si Si O O O Si O Si Si Si Si O O Si O O O O O O O Si Si O O Si Si O Si O O Hf O O O Hf O O Hf O Hf Hf Hf O O O Hf Hf Hf O O O O O O O O O O O Hf O Hf Hf O O O Hf Hf O Hf O Hf O O O O O Hf Hf O O O O O Hf O O O O Hf Hf O Hf O O O O O O O Hf Hf Eu Eu Eu O O O O O Eu O", "tags": "1111100110011010000000000111011101111111110010011001101101101011000000012121111111212112121212121221222211211111112122222122211122122111222212221111111111", "positions_angstrom": [[8.7, 9.884, 11.717], [6.116, 4.477, 11.449], [5.283, 8.705, 13.865], [1.389, 7.321, 11.782], [4.081, 0.298, 10.195], [8.188, 0.898, 6.779], [1.486, 5.811, 5.13], [2.738, 0.082, 11.047], [0.942, 4.917, 12.325], [5.612, 6.841, 7.126], [10.018, 4.666, 8.389], [8.012, 3.136, 9.953], [4.81, 5.183, 16.747], [2.063, 1.444, 7.75], [8.719, 9.028, 10.341], [3.98, 1.221, 5.801], [5.26, 0.381, 6.372], [0.76, 6.857, 7.445], [5.217, 0.581, 7.973], [10.128, 4.132, 5.883], [8.543, 2.496, 7.106], [6.962, 6.324, 7.925], [1.515, 7.2, 6.039], [6.756, 0.891, 5.967], [4.861, 9.972, 9.081], [1.912, 5.886, 11.315], [9.268, 2.135, 10.341], [3.717, 9.14, 13.542], [9.312, 0.175, 5.805], [9.905, 9.389, 12.668], [8.714, 5.12, 11.451], [3.493, 5.589, 11.532], [3.102, 7.544, 6.253], [7.278, 9.81, 12.525], [4.232, 3.446, 12.754], [2.386, 1.299, 11.996], [6.24, 9.401, 9.698], [6.068, 6.007, 17.346], [1.55, 10.364, 9.966], [10.241, 1.621, 9.144], [6.859, 5.528, 9.343], [4.784, 4.879, 12.315], [1.259, 4.335, 5.843], [4.125, 8.691, 8.388], [1.532, 5.624, 9.759], [7.865, 5.227, 7.06], [2.407, 1.551, 6.12], [7.281, 10.071, 15.19], [9.929, 4.29, 12.158], [0.943, 5.465, 8.266], [9.067, 4.085, 7.138], [7.718, 9.148, 9.08], [2.866, 7.862, 14.098], [0.387, 9.993, 7.669], [6.928, 9.048, 13.905], [9.51, 3.978, 13.73], [1.448, 0.438, 5.424], [8.723, 0.924, 11.232], [7.474, 2.869, 15.258], [7.754, 7.709, 8.358], [10.229, 2.963, 11.334], [8.077, 10.421, 8.124], [7.425, 4.575, 10.53], [9.033, 3.073, 15.069], [0.643, 8.482, 5.486], [5.111, 9.277, 6.048], [0.287, 9.986, 6.046], [4.492, 8.036, 6.931], [2.027, 2.975, 5.386], [0.948, 0.635, 8.67], [1.867, 4.512, 7.346], [9.602, 4.151, 16.2], [8.365, 9.752, 21.332], [0.176, 2.999, 18.65], [4.484, 9.745, 22.818], [5.704, 0.004, 17.654], [9.572, 1.193, 18.714], [5.38, 2.582, 17.551], [8.732, 9.658, 19.196], [0.719, 8.102, 13.483], [8.259, 0.87, 17.163], [3.56, 7.821, 18.61], [0.53, 0.991, 22.428], [9.505, 10.374, 15.761], [7.25, 1.003, 21.048], [3.418, 9.81, 19.124], [9.037, 8.151, 16.942], [5.781, 0.998, 22.442], [10.126, 7.739, 18.691], [3.122, 6.236, 21.337], [3.363, 10.434, 14.418], [1.675, 9.738, 22.856], [1.46, 8.284, 18.174], [4.484, 6.24, 22.819], [6.361, 7.068, 16.094], [1.676, 6.236, 22.856], [4.904, 2.071, 15.039], [6.929, 6.252, 22.87], [1.679, 2.737, 22.855], [2.242, 2.722, 14.833], [4.534, 4.496, 20.854], [0.532, 7.989, 22.433], [4.53, 0.993, 20.856], [0.531, 4.489, 22.432], [4.385, 6.652, 15.084], [3.168, 5.17, 14.892], [4.487, 2.748, 22.811], [5.661, 7.092, 18.501], [6.424, 1.447, 16.246], [1.723, 4.332, 18.83], [2.108, 4.192, 16.958], [4.281, 1.166, 18.668], [7.442, 5.15, 17.354], [3.787, 3.302, 16.316], [9.777, 1.003, 20.845], [3.116, 1.344, 17.075], [9.781, 7.997, 20.849], [4.534, 7.988, 20.86], [9.734, 9.752, 22.803], [5.781, 4.498, 22.444], [8.367, 6.252, 21.337], [0.239, 5.747, 18.324], [7.252, 8.0, 21.052], [6.93, 2.75, 22.864], [6.927, 9.75, 22.861], [9.773, 1.642, 14.929], [9.058, 4.511, 18.502], [2.899, 6.064, 19.23], [2.003, 0.988, 21.04], [9.736, 6.246, 22.81], [8.275, 2.746, 19.199], [8.365, 2.753, 21.333], [3.12, 9.739, 21.339], [0.23, 0.25, 17.325], [3.415, 1.903, 13.584], [0.048, 6.606, 14.551], [9.779, 4.5, 20.848], [2.008, 7.987, 21.047], [7.252, 4.505, 21.053], [2.004, 4.488, 21.042], [3.112, 2.823, 19.253], [9.738, 2.748, 22.805], [5.783, 7.996, 22.446], [3.12, 2.74, 21.334], [8.508, 6.431, 15.493], [1.137, 4.653, 14.965], [7.066, 8.868, 17.873], [8.562, 6.379, 19.265], [0.645, 9.424, 15.076], [3.725, 8.054, 16.663], [7.882, 7.783, 14.033], [3.184, 9.332, 12.025], [2.224, 9.888, 16.554], [5.292, 5.898, 13.468]]}, "structure_after_r2SCAN": {"cell_angstrom": [10.5, 10.5, 28.0], "elements": "Si O O O O Si O Si O O O O O O O O Si O O O O Si Si O Si Si Si Si O O O O O O O O O Si O O O Si Si O O O Si O Si Si Si Si O O Si O O O O O O O Si Si O O Si Si O Si O O Hf O O O Hf O O Hf O Hf Hf Hf O O O Hf Hf Hf O O O O O O O O O O O Hf O Hf Hf O O O Hf Hf O Hf O Hf O O O O O Hf Hf O O O O O Hf O O O O Hf Hf O Hf O O O O O O O Hf Hf Eu Eu Eu O O O O O Eu O", "tags": "1111100110011010000000000111011101111111110010011001101101101011000000012121111111212112121212121221222211211111112122222122211122122111222212221111111111", "positions_angstrom": [[8.605, 9.957, 11.705], [6.058, 4.638, 11.497], [5.158, 8.91, 13.892], [1.286, 7.398, 11.844], [4.083, 0.276, 10.207], [8.188, 0.898, 6.779], [1.486, 5.811, 5.13], [2.722, 0.169, 11.045], [0.852, 4.99, 12.316], [5.612, 6.841, 7.126], [10.018, 4.666, 8.389], [7.955, 3.192, 9.958], [4.631, 5.347, 16.775], [2.063, 1.444, 7.75], [8.67, 9.031, 10.374], [3.98, 1.221, 5.801], [5.26, 0.381, 6.372], [0.76, 6.857, 7.445], [5.217, 0.581, 7.973], [10.128, 4.132, 5.883], [8.543, 2.496, 7.106], [6.962, 6.324, 7.925], [1.515, 7.2, 6.039], [6.756, 0.891, 5.967], [4.861, 9.972, 9.081], [1.83, 5.981, 11.335], [9.228, 2.187, 10.317], [3.592, 9.303, 13.594], [9.312, 0.175, 5.805], [9.82, 9.511, 12.654], [8.66, 5.198, 11.412], [3.416, 5.719, 11.568], [3.102, 7.544, 6.253], [7.182, 9.945, 12.52], [4.177, 3.612, 12.822], [2.434, 1.453, 11.924], [6.234, 9.395, 9.69], [5.858, 6.162, 17.432], [1.544, 10.396, 9.974], [10.243, 1.647, 9.151], [6.798, 5.538, 9.325], [4.719, 5.042, 12.361], [1.259, 4.335, 5.843], [4.125, 8.691, 8.388], [1.493, 5.688, 9.768], [7.865, 5.227, 7.06], [2.407, 1.551, 6.12], [7.114, 10.294, 15.205], [9.845, 4.357, 12.153], [0.943, 5.465, 8.266], [9.067, 4.085, 7.138], [7.713, 9.147, 9.081], [2.737, 8.04, 14.179], [0.387, 9.993, 7.669], [6.794, 9.256, 13.931], [9.378, 4.084, 13.717], [1.448, 0.438, 5.424], [8.635, 0.968, 11.154], [7.284, 3.057, 15.258], [7.754, 7.709, 8.358], [10.145, 3.008, 11.36], [8.077, 10.421, 8.124], [7.354, 4.63, 10.544], [8.853, 3.237, 15.084], [0.643, 8.482, 5.486], [5.111, 9.277, 6.048], [0.287, 9.986, 6.046], [4.492, 8.036, 6.931], [2.027, 2.975, 5.386], [0.948, 0.635, 8.67], [1.867, 4.512, 7.346], [9.403, 4.325, 16.212], [8.101, 10.004, 21.34], [-0.041, 3.243, 18.704], [4.22, 9.997, 22.826], [5.483, 0.241, 17.688], [9.352, 1.432, 18.741], [5.182, 2.799, 17.573], [8.511, 9.91, 19.235], [0.628, 8.284, 13.503], [8.061, 1.104, 17.202], [3.324, 8.043, 18.654], [0.266, 1.242, 22.437], [9.311, 10.542, 15.846], [6.986, 1.255, 21.057], [3.186, 10.055, 19.128], [8.865, 8.411, 16.989], [5.518, 1.25, 22.451], [9.912, 7.976, 18.734], [2.858, 6.488, 21.346], [3.202, 10.615, 14.426], [1.411, 9.99, 22.865], [1.252, 8.474, 18.215], [4.22, 6.491, 22.828], [6.172, 7.246, 16.194], [1.412, 6.487, 22.865], [4.739, 2.214, 15.079], [6.665, 6.503, 22.879], [1.415, 2.988, 22.864], [2.12, 2.887, 14.812], [4.27, 4.747, 20.863], [0.268, 8.24, 22.442], [4.266, 1.245, 20.865], [0.267, 4.74, 22.441], [4.243, 6.813, 15.137], [3.055, 5.331, 14.914], [4.223, 2.999, 22.82], [5.403, 7.225, 18.587], [6.251, 1.661, 16.298], [1.516, 4.565, 18.832], [1.942, 4.375, 16.983], [4.072, 1.414, 18.693], [7.237, 5.316, 17.449], [3.609, 3.491, 16.315], [9.513, 1.254, 20.853], [2.921, 1.596, 17.109], [9.518, 8.249, 20.858], [4.27, 8.24, 20.868], [9.47, 10.004, 22.811], [5.517, 4.75, 22.453], [8.103, 6.503, 21.346], [0.012, 5.979, 18.327], [6.988, 8.252, 21.06], [6.666, 3.001, 22.873], [6.663, 10.001, 22.87], [9.588, 1.8, 14.993], [8.856, 4.737, 18.584], [2.649, 6.298, 19.258], [1.739, 1.24, 21.049], [9.472, 6.498, 22.819], [8.053, 2.977, 19.23], [8.101, 3.004, 21.342], [2.856, 9.991, 21.348], [0.021, 0.46, 17.396], [3.319, 2.071, 13.593], [-0.101, 6.807, 14.518], [9.515, 4.752, 20.857], [1.744, 8.238, 21.056], [6.988, 4.757, 21.062], [1.74, 4.739, 21.051], [2.878, 3.059, 19.282], [9.474, 3.0, 22.813], [5.519, 8.247, 22.455], [2.856, 2.992, 21.343], [8.369, 6.61, 15.577], [0.964, 4.819, 14.97], [6.802, 9.027, 17.947], [8.343, 6.646, 19.282], [0.419, 9.601, 15.107], [3.566, 8.214, 16.721], [7.717, 7.978, 14.104], [3.05, 9.435, 12.077], [2.045, 10.101, 16.582], [5.18, 6.082, 13.524]]}, "run_times": ["melt and quench of 2 cells with the learned potential PET-MAD, 64 runs (154 atoms): 1,886 to 5,614 s each on 4 vCPUs (AMD EPYC, Intel Xeon).", "r²SCAN relaxation in VASP, 127 runs (154 atoms): 874 to 3,984 s each on 16 vCPUs (AMD EPYC, Intel Xeon).", "HSE06 single point in VASP, 4 runs (154 atoms): 1,485 to 1,872 s each on 16 vCPUs (AMD EPYC, Intel Xeon)."]}